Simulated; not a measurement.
{"formula": "Ca4Rh7Sb6", "space_group": "Im-3m", "property": "Mössbauer parameters", "of": {"nucleus": "121Sb"}, "method": {"name": "r²SCAN", "program": "dft", "known_error": "In our tests its isomer shifts missed 16 measured ones by 0.5 mm/s on average, and its quadrupole couplings missed 83 measured ones of various elements, three of them Sb's, by 10% in the median."}, "notes": ["The parameters are for atoms at rest. Velocities are for the γ ray of 37.13 keV. The coupling is eQVzz, for the ground level's tabulated quadrupole moment Q of −543 mb (Stone, IAEA, INDC(NDS)-0833, 2021).", "The isomer shift is against InSb, from the density at the nucleus by a straight line that is fitted to the measured shifts of 16 sites. In our tests that line put InSb itself at +0.47 mm/s, and not at zero. How well it ranks similar crystals hasn't been tested.", "Spin–orbit coupling is left out, which can move the gradients at and beside Sb. In our tests it moved some heavy elements' by next to nothing, and Bi's in Bi₂Se₃ by over half."], "structure": {"cell": {"a": 8.745}, "sites": [["Ca", "8c", 0.25, 0.25, 0.25], ["Rh", "2a", 0, 0, 0], ["Rh", "12d", 0.25, 0, 0.5], ["Sb", "12e", 0.32, 0, 0]], "relaxed_in": "r²SCAN", "starting_structure": "a calculated one from the Alexandria database"}, "values": {"sites": {"Sb": {"isomer_shift_mm_per_s": 1.42, "quadrupole_coupling_mm_per_s": -2.99, "Vzz_1e21_V_per_m2": 6.82, "asymmetry": 0, "Vzz_axis": "along ⟨100⟩ (towards a neighbouring Rh)"}}}, "ground_state": {"method": "r²SCAN", "program": "dft", "energy_above_hull_meV_per_atom": 0, "magnetic_order": "none"}, "notes_on_the_results": {"notes": ["By Löwdin's projections, Sb's valence shell holds 1.53 s and 3.49 p electrons, of which the p orbital along the axis of Vzz holds 1.11 electrons, and the two across it 1.19 each on average. These counts move charge from anions to cations, so they compare only between sites with like neighbours, and to about 0.03 electron. In our tests an imbalance of under 0.2 electron followed the gradient poorly. In a few test crystals an s electron was worth about −19 mm/s of shift, and a p electron +1."]}, "run_times": {"this_property": ["r²SCAN single point with electric field gradients (17 atoms, 9×9×9 k-mesh): 9 s on 16 vCPUs (AMD EPYC).", "r²SCAN single point with electric field gradients (17 atoms, 7×7×7 k-mesh): 18 s on 4 vCPUs (AMD EPYC).", "r²SCAN single point (17 atoms, 7×7×7 k-mesh): 27 s on 4 vCPUs (AMD EPYC).", "Together these used 5.4 vCPU-minutes."]}}